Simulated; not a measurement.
{"formula": "LiAgGa2Se4", "space_group": "I-4", "property": "refractive index and optical absorption", "method": {"name": "r²SCAN by independent particles, moved to HSE06's gap, without excitons, local fields, phonons or spin–orbit coupling", "program": "dft", "known_error": "In our tests on 54 crystals with direct gaps over 1.2 eV, it missed the refractive index measured below the gap by 3% on average, while Abbe numbers were about a quarter too high, and absorption near the edge was often only half the measured."}, "notes": ["The onsets share the error of HSE06's gap. In our tests on 80 compounds of Cu or Ag, HSE06 missed the measured gap by 0.35 eV on average, and was usually too narrow.", "The remaining notes are on the crystal's structure and ground state.", "r²SCAN puts Cu's and Ag's filled d levels too high, so such a compound's gap is typically 0.6 to 1.1 eV too narrow, and can close."], "caution": "Some of these results are doubtful; see the notes after them.", "structure": {"cell": {"a": 5.95, "c": 10.901}, "sites": [["Li", "2a", 0, 0, 0], ["Ag", "2c", 0, 0.5, 0.25], ["Ga", "2b", 0, 0, 0.5], ["Ga", "2d", 0, 0.5, 0.75], ["Se", "8g", 0.2237, 0.2567, 0.6212]], "relaxed_in": "r²SCAN", "starting_structure": "a calculated one, made by putting other elements into a structure from the Materials Project or the Crystallography Open Database and relaxing it with the learned potential PET-OMat"}, "values": {"refractive_index_at_long_wavelengths": 2.48, "electronic_permittivity": 6.14, "refractive_index_at_589_nm": 2.7, "birefringence_at_long_wavelengths": 0.015, "birefringence_at_589_nm": 0.004, "abbe_number": null, "onset_of_direct_absorption_at_1_per_μm_eV": 2.42, "onset_above_band_gap_eV": 0.11, "onset_of_direct_absorption_at_10_per_μm_eV": 3.25, "direct_absorption_at_589_nm_per_μm": 0, "efficiency_of_an_ideal_solar_cell_0.5_μm_thick_by_direct_absorption_percent": 14.0}, "ground_state": {"method": "r²SCAN", "program": "dft", "energy_above_hull_meV_per_atom": 0, "magnetic_order": "none"}, "notes_on_the_results": {"notes": ["Every transition is moved up by 0.53 eV, which makes the least direct gap 2.31 eV, as in HSE06. That is also its band gap.", "The transition across r²SCAN's least direct gap, at Γ, is allowed: its Kane energy 2|p|²/m is 2.78 eV, as a mean over polarisations (0.00 across c and 8.3 along c). Another strong transition lies only 0.13 eV higher, and isn't counted.", "Some polarisation reaches 1 per μm at 2.33 eV, and at 2.46 eV all of them do, a spread of 0.13 eV. By axis, it is first reached at 2.46 eV across c and 2.33 eV along c.", "Up to 9 eV, the mean ε₂, smoothed by 0.1 eV, has peaks of 6.3 at 3.7 eV, 8.6 at 6.0 eV and 8.2 at 7.4 eV.", "The mean index rises by 0.2475 from 656 to 486 nm, for an Abbe number of 6.9, which doesn't count, since the crystal absorbs at or near those wavelengths.", "Sunlight (AM1.5G) offers 8.8 mA/cm² above the band gap of 2.31 eV, of which a film 500 nm thick on a mirror, with no reflection at its front, absorbs 7.6. With only the radiative loss of a perfect absorber with that gap, a film's efficiency would be 14.0%.", "Spin–orbit coupling, which is left out, narrows the band gap by 0.06 eV, and may move the onsets by as much."]}, "run_times": {"this_property": ["HSE06 single point with band energies (8 atoms, 4×4×4 k-mesh, bands at 1 k-point): 22 s on 16 vCPUs (Intel Xeon).", "r²SCAN single point with independent-particle optics (8 atoms, 5×5×5 k-mesh, 92 bands, k·p interpolation between the k-points): 53 s on 4 vCPUs (Intel Xeon).", "r²SCAN single point with independent-particle optics (8 atoms, 5×5×5 k-mesh, 1 k-point for the optics, 15 empty bands): 25 s on 4 vCPUs (Intel Xeon).", "Together these used 11 vCPU-minutes."]}}